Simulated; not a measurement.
{"title": "Cu dissolved in NbSi₂", "series": ["Cu in silicides, between the sites", "Cu in silicides, on a metal's site", "Cu in silicides, on a non-metal's site", "Guests in NbSi₂, between the sites", "Guests in NbSi₂, on the Nb site", "Guests in NbSi₂, on the Si site"], "method": "Plane-wave PAW DFT in our DFT code, in a neutral periodic cell of the ideal crystal, of fixed size, at 0 K, with no zero-point energy or spin–orbit coupling. The learned potential PET-OMat-S 1.0 proposed starting structures, and gives none of the values. r²SCAN relaxed them with quicker settings: a 2×2×2 k-mesh, a smearing of 0.2 eV, coarser grids, larger cores for a host's late metals, and plane waves that fade out around 390 eV. r²SCAN's energies are single points at those structures, on a 5×5×5 mesh (interpolated from a coarser one) with that cutoff at 450 eV and a search for lower electronic and magnetic states, and are extrapolated from a smearing of 0.1 eV to none. PBEsol, RPBE and optB86b-vdW gave single points on the coarse mesh, with spin only where r²SCAN has moments and with those structures stretched to each one's own lattice, and take r²SCAN's correction for the mesh.", "definitions": "A solution energy is that of putting one guest atom in the crystal, and is positive where that costs energy. The guest comes from face-centred cubic Cu. A removed host atom goes to a reservoir at either of two limits. Each is where the host meets that pure element (body-centred cubic Nb; diamond-cubic Si) or, if that comes first, where the other element's vacancies cost nothing. Each method has its own limits, which are named as in r²SCAN. These are outer bounds, which ignore antisites, the host's other compounds and any that the guest would form. A relaxation volume is by how much the defect would swell the crystal at a fixed shape (which the bulk modulus also assumes), from the cell's pressure. The strain energy is roughly what that swelling would take off the solution energy, and hasn't been taken off. A route's highest saddle includes the making of any vacancy, and so is its activation energy in equilibrium, along its easiest direction. Routes and sites that aren't listed aren't compared, and may be lower.", "known_errors": "These solution energies haven't been checked against measurements. Interstitials' barriers in compounds haven't been checked against measurements. In compounds, activation energies were on average 51% off the measured ones, and 9 of 10 were too high. That misses our mark for the values. In tests, a final mesh 1.6 times as dense moved 9 solution energies by 0.03 eV on average (0.9% of their size, and 0.06 eV at most). Cells of twice the size moved 15 solution energies by 0.05 eV on average (1.4% of their size, and 0.19 eV at most). VASP in our DFT code's place moved 9 solution energies by 0.01 eV on average (0.3% of their size, and 0.03 eV at most).", "doubts": ["Some of these results are doubtful; see the notes after them."], "host": {"name": "NbSi₂", "structure": "CrSi₂ type", "space_group": "P6_222 (180)", "r²SCAN lattice constants, Å": [4.795, 4.795, 6.582], "r²SCAN bulk modulus, GPa": 185, "supercell": "162 sites, at least 13.16 Å from their images", "formation energy, eV per atom": {"r²SCAN": -0.54, "PBEsol": -0.66, "RPBE": -0.53, "optB86b-vdW": -0.53}, "r²SCAN mean Bader charges, e": {"Nb": 0.9, "Si": -0.45}, "r²SCAN chemical potentials, in eV from the pure elements'": {"Nb-rich": {"Nb": 0.0, "Si": -0.8}, "Si-rich": {"Nb": -1.61, "Si": 0.0}}}, "sites": {"on the Nb site": {"solution energy, eV": {"against pure Nb": {"r²SCAN": 3.59, "PBEsol": 3.29, "RPBE": 3.19, "optB86b-vdW": 3.25}, "Nb-rich": {"r²SCAN": 3.59, "PBEsol": 3.29, "RPBE": 3.19, "optB86b-vdW": 3.25}, "Si-rich": {"r²SCAN": 1.98, "PBEsol": 1.31, "RPBE": 1.61, "optB86b-vdW": 1.66}}, "agreement": "r²SCAN, PBEsol, RPBE and optB86b-vdW put its value against pure Nb from 3.19 to 3.59 eV, a spread of 11% of r²SCAN's value.", "in r²SCAN": {"guest's nearest atoms' distances, Å": {"Si": [2.53, 2.53, 2.63, 2.63, 2.64, 2.65, 2.65, 2.86, 2.87, 3.18], "Nb": [3.08, 3.09]}, "guest's Bader charge, e": 0.07, "guest's Bader volume, Å³": 12.1, "guest's moment, μB": 0.0, "relaxation volume, Å³": -2.3, "those distances in the perfect crystal, Å": {"Si": [2.61, 2.61, 2.61, 2.61, 2.74, 2.74, 2.74, 2.74, 2.84, 2.84], "Nb": [3.25, 3.25, 3.25, 3.25]}, "guest's distance from the site, Å": 0.27, "largest move of a host atom, Å": 0.1, "strain energy of the fixed cell, eV": 0.0, "atoms around the guest (x y z from it, Å)": "Si 1.19 -0.38 -2.20; Si -1.18 -0.38 2.21; Si -2.40 -1.07 -0.01; Si 2.40 -1.06 0.03; Si -1.16 0.93 -2.18; Si 1.16 0.93 2.19; Si 0.00 -2.65 0.01; Si -2.38 1.59 0.03; Si 2.38 1.59 -0.01; Nb -1.19 -1.81 -2.20; Nb 1.19 -1.81 2.21; Si 0.00 3.18 0.01; Nb 1.19 2.35 -2.20; Nb -1.19 2.35 2.21"}}, "on the Si site": {"solution energy, eV": {"against pure Si": {"r²SCAN": 1.16, "PBEsol": 1.31, "RPBE": 1.08, "optB86b-vdW": 1.11}, "Nb-rich": {"r²SCAN": 0.36, "PBEsol": 0.32, "RPBE": 0.29, "optB86b-vdW": 0.31}, "Si-rich": {"r²SCAN": 1.16, "PBEsol": 1.31, "RPBE": 1.08, "optB86b-vdW": 1.11}}, "agreement": "r²SCAN, PBEsol, RPBE and optB86b-vdW put its value against pure Si from 1.08 to 1.31 eV, a spread of 20% of r²SCAN's value.", "in r²SCAN": {"guest's nearest atoms' distances, Å": {"Si": [2.5, 2.5, 2.6, 2.69, 2.69, 3.17, 3.17], "Nb": [2.67, 2.67, 2.8, 2.8, 2.84]}, "guest's Bader charge, e": -0.31, "guest's Bader volume, Å³": 12.5, "guest's moment, μB": 0.0, "relaxation volume, Å³": 1.2, "those distances in the perfect crystal, Å": {"Si": [2.56, 2.56, 2.63, 2.84, 2.84, 3.16, 3.16], "Nb": [2.61, 2.61, 2.74, 2.74, 2.84]}, "guest's distance from the site, Å": 0.05, "largest move of a host atom, Å": 0.12, "strain energy of the fixed cell, eV": 0.0, "atoms around the guest (x y z from it, Å)": "Si -0.04 -1.30 -2.13; Si -1.15 0.61 2.13; Si -2.25 -1.30 0.00; Nb 0.00 1.42 -2.26; Nb 1.23 -0.71 2.26; Si 0.06 2.69 0.01; Si 2.36 -1.29 -0.01; Nb -2.42 1.41 0.00; Nb 0.01 -2.80 0.00; Nb 2.46 1.42 0.00; Si -1.18 -1.98 2.18; Si -2.31 -0.03 -2.17; Si 2.43 -0.01 -2.18; Si 1.20 2.11 2.19"}}, "added, as an interstitial": {"solution energy, eV": {"r²SCAN": 2.09, "PBEsol": 2.19, "RPBE": 2.24, "optB86b-vdW": 2.13}, "agreement": "r²SCAN, PBEsol, RPBE and optB86b-vdW put it from 2.09 to 2.24 eV, a spread of 7% of r²SCAN's value.", "in r²SCAN": {"form": "The guest lies off the sites, 1.71 Å from the nearest.", "guest's nearest atoms' distances, Å": {"Si": [2.12, 2.13, 2.13, 2.13], "Nb": [2.68, 2.68, 2.68, 2.68]}, "guest's Bader charge, e": -1.61, "guest's Bader volume, Å³": 14.3, "guest's moment, μB": 0.0, "relaxation volume, Å³": 16.3, "atoms around the guest (x y z from it, Å)": "Si -1.33 -0.98 1.33; Si -1.34 0.98 -1.33; Si 1.34 0.98 1.33; Si 1.34 -0.98 -1.33; Nb -1.20 2.11 1.12; Nb 1.20 -2.11 1.12; Nb 1.20 2.11 -1.13; Nb -1.20 -2.11 -1.13", "strain energy of the fixed cell, eV": 0.07}}}, "compared": {"Nb-rich": {"lowest of these sites": {"r²SCAN": "Si site", "PBEsol": "Si site", "RPBE": "Si site", "optB86b-vdW": "Si site"}, "each route's highest saddle over the guest on its lowest site, eV": {"as an interstitial": {"r²SCAN": 3.29, "PBEsol": 3.37, "RPBE": 3.31, "optB86b-vdW": 3.28}, "by Nb vacancies": {"r²SCAN": 11.54, "PBEsol": 11.22, "RPBE": 10.67, "optB86b-vdW": 10.76}, "by Si vacancies": {"r²SCAN": 2.48, "PBEsol": 2.7, "RPBE": 2.3, "optB86b-vdW": 2.5}}, "lowest of these routes": {"r²SCAN": "by Si vacancies", "PBEsol": "by Si vacancies", "RPBE": "by Si vacancies", "optB86b-vdW": "by Si vacancies"}}, "Si-rich": {"lowest of these sites": {"r²SCAN": "Si site", "PBEsol": "Nb site", "RPBE": "Si site", "optB86b-vdW": "Si site"}, "each route's highest saddle over the guest on its lowest site, eV": {"as an interstitial": {"r²SCAN": 2.48, "PBEsol": 2.39, "RPBE": 2.52, "optB86b-vdW": 2.48}, "by Nb vacancies": {"r²SCAN": 7.53, "PBEsol": 6.28, "RPBE": 6.72, "optB86b-vdW": 6.77}, "by Si vacancies": {"r²SCAN": 3.28, "PBEsol": 3.69, "RPBE": 3.09, "optB86b-vdW": 3.3}}, "lowest of these routes": {"r²SCAN": "as an interstitial", "PBEsol": "as an interstitial", "RPBE": "as an interstitial", "optB86b-vdW": "as an interstitial"}}}, "notes_on_the_results": {"doubts": ["The route by Nb vacancies has doubts, which its own record lists."]}, "run_times": ["r²SCAN relaxation of the perfect supercell, in our DFT code (162 atoms): 75 s on 16 vCPUs (AMD EPYC).", "r²SCAN single points at the full cutoff, on the fine mesh with a search for lower electronic states, and on the coarse mesh, in our DFT code, 6 runs (162 to 163 atoms): 39 to 44 s each on one H100.", "single points in PBEsol, RPBE, optB86b-vdW, in our DFT code, 4 runs (162 to 163 atoms): 11 to 21 s each on one H100.", "relaxations of a reference crystal or molecule in each functional, in our DFT code, 8 runs (1 to 9 atoms): 4 to 49 s each on 8 vCPUs (AMD EPYC, AMD EPYC 9755).", "a search for single sites' forms with the learned potential PET-OMat-S 1.0, which only proposes structures, 2 runs (162 atoms): 76 to 87 s each on 4 vCPUs (Intel Xeon).", "r²SCAN relaxations of one site, in our DFT code, 2 runs (162 atoms): 166 to 216 s each on 8 vCPUs (AMD EPYC 9755).", "a search for forms and paths with the learned potential PET-OMat-S 1.0, which only proposes structures (163 atoms): 998 s on 8 vCPUs (AMD EPYC).", "a stretch of the search for the lowest path, which is many r²SCAN relaxations and elastic bands, in our DFT code (163 atoms): 93 s on one H100."]}